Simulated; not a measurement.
{"formula": "TiRhCuZn", "space_group": "F-43m", "property": "relaxed structure and formation energy", "method": {"name": "r²SCAN", "program": "dft", "known_error": "On alloys and other crystals with few anions or none in our tests, it missed measured formation enthalpies by 0.05 eV per atom and volumes by 1.5% on average. Its competing phases and elements may have used any of our builds. Put on one zero, their energies agreed within 0.13 meV per atom in nine of ten, but about one magnetic run in fifty ended in another state."}, "notes": ["A learned potential took the relaxation's first steps, and DFT finished it. No distortion of lower symmetry was looked for, except any that an order of spins or orbitals brings, so the crystal may be unstable against one.", "The hull is built from a list of measured and predicted phases of these elements, in the same method. Most of those were relaxed by a learned potential and then loosely by DFT, which in a few left the potential's cell as it was.", "In our tests the cohesive energies of 22 transition metals missed by 0.4 eV per atom on average, and a compound carries its elements' errors in proportion.", "The states at the Fermi level are averaged over about 0.1 eV.", "The formation energy is relative to ω-Ti (lower in r²SCAN than its usual form), fcc Rh, fcc Cu and hcp Zn.", "Our list of phases has no other structure of this formula, so none was compared."], "structure": {"cell": {"a": 6.022}, "sites": [["Ti", "4a", 0, 0, 0], ["Rh", "4c", 0.25, 0.25, 0.25], ["Cu", "4d", 0.75, 0.75, 0.75], ["Zn", "4b", 0.5, 0.5, 0.5]], "relaxed_in": "r²SCAN", "before_relaxation": {"source": "a calculated one from the Open Quantum Materials Database", "space_group": "F-43m", "cell": {"a": 6.064}, "sites": [["Ti", "4a", 0, 0, 0], ["Rh", "4c", 0.25, 0.25, 0.25], ["Cu", "4d", 0.75, 0.75, 0.75], ["Zn", "4b", 0.5, 0.5, 0.5]]}}, "values": {"formation_energy_eV_per_atom": -0.431, "energy_above_hull_meV_per_atom": 93, "cohesive_energy_eV_per_atom": 4.3, "band_gap_eV": 0.0, "states_at_fermi_level_per_eV_per_atom": 0.82, "unenhanced_sommerfeld_coefficient_mJ_per_K2_per_mol_of_atoms": 1.93, "density_g_per_cm3": 8.51, "volume_Å3_per_atom": 13.65, "magnetic_order": "none", "dimensions_of_bonding": 3, "is_polar": false, "nearest_neighbours_Å": {"Rh–Zn": 2.61, "Ti–Cu": 2.61}, "neighbours": {"Ti": "4 Cu at 2.61 Å, 4 Rh at 2.61 Å and 6 Zn at 3.01 Å", "Rh": "4 Zn at 2.61 Å, 4 Ti at 2.61 Å and 6 Cu at 3.01 Å", "Cu": "4 Ti at 2.61 Å, 4 Zn at 2.61 Å and 6 Rh at 3.01 Å", "Zn": "4 Rh at 2.61 Å, 4 Cu at 2.61 Å and 6 Ti at 3.01 Å"}, "lowest_mixture_of_other_formulas": [{"formula": "TiCu2Zn", "space_group": "Fm-3m", "share_of_atoms": 0.5, "formation_energy_eV_per_atom": -0.19, "structure_is_from": "the Materials Project"}, {"formula": "TiRh2Zn", "space_group": "Fm-3m", "share_of_atoms": 0.5, "formation_energy_eV_per_atom": -0.856, "structure_is_from": "the Materials Project"}], "energy_above_that_mixture_meV_per_atom": 93}, "notes_on_the_results": {"notes": ["No lower state came from starting with parallel or opposed spins."]}, "run_times": {"relaxation_and_ground_state": ["The learned potential PET-MAD, first guess at the structure, which DFT may not use (4 atoms): 12 s on 4 vCPUs (AMD EPYC).", "r²SCAN single point, 11 runs: from 3 s (4 atoms, 8×8×8 k-mesh, light settings) to 28 s (8 atoms, 256 k-points, spin-polarised, light settings) on 4 vCPUs, summing to 1.7 min.", "r²SCAN relaxation, 2 runs (4 atoms, 4 steps): 4 s (9×9×9 k-mesh) and 8 s (16×16×16 k-mesh) on 4 vCPUs (AMD EPYC).", "r²SCAN single point with band energies (4 atoms, 9×9×9 k-mesh, bands at 145 k-points): 11 s on 4 vCPUs (Intel Xeon).", "Together these used 9.2 vCPU-minutes."]}}